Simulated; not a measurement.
{"formula": "La2ZrIr4Ge3", "space_group": "P-4m2", "property": "optical response and colour of a metal", "method": {"name": "r²SCAN", "program": "dft", "known_error": "In our tests on 21 metals, its reflectance near 633 nm missed the measured one by 4 percentage points in the median, but by 19 to 28 in copper, TiN and AuAl₂, and in an earlier test by 38 in VN."}, "notes": ["The spectrum is that of independent particles, without local fields or spin–orbit coupling. The free electrons' damping isn't calculated, but taken as 0.1 eV. The transitions between bands are smeared by 0.1 eV, and their lifetimes, which would smooth peaks and dips, are left out.", "A reflectance is a flat surface's at normal incidence, and the colour is that of its mirror reflection in daylight. They and ε are means over polarisations. The film is free-standing and has that mean ε, and the sunlight is AM1.5G. The sphere is far smaller than the wavelength, and a value for a range is a mean over photon energy. The dip is the lowest clear local minimum from 390 to 750 nm, and its place is only rough.", "r²SCAN misplaces the f levels of La, so the transitions from or to them are unreliable.", "The lowest plasmon is taken as the first energy at which ε₁ rises through zero with an ε₂ under 2, or under 5 if that zero is sharp. The strongest peak of energy loss can lie far higher. Over 8 eV ε₁ often grazes zero, so the plasmon can be many eV wide, and another zero could have counted. Its energy hasn't been tested against measurement."], "structure": {"cell": {"a": 4.213, "c": 10.947}, "sites": [["La", "2g", 0, 0.5, 0.2632], ["Zr", "1a", 0, 0, 0], ["Ir", "1c", 0.5, 0.5, 0.5], ["Ir", "1d", 0, 0, 0.5], ["Ir", "2g", 0, 0.5, 0.8518], ["Ge", "1b", 0.5, 0.5, 0], ["Ge", "2g", 0, 0.5, 0.6229]], "relaxed_in": "r²SCAN", "starting_structure": "a calculated one from the Alexandria database"}, "values": {"unscreened_plasma_energy_of_free_electrons_eV": 3.02, "least_unscreened_plasma_energy_over_polarisations_eV": 2.32, "polarisation_of_plasmon_and_onset": "across c", "lowest_plasmon_eV": 15.32, "interband_onset_eV": null, "reflectance_percent": {"450 nm": 44, "550 nm": 42, "633 nm": 42, "650 nm": 42}, "permittivity_at_633_nm": {"ε1": 9.9, "ε2": 14}, "dip_in_reflectance": {"wavelength_nm": 660, "reflectance_percent": 41}, "interband_ε2": {"0.5 eV": 37, "0.75 eV": 31, "1 eV": 26, "1.25 eV": 19, "1.5 eV": 16, "2 eV": 14, "3 eV": 17, "5 eV": 11}, "colour_CIELAB": {"L*": 72, "a*": -1, "b*": -2, "C*": 2}, "sunlight_absorbed_by_an_opaque_piece_percent": 52, "daylight_through_a_10_nm_film_percent": 28, "width_of_hyperbolic_range_eV": 0.0, "absorption_of_a_small_sphere_in_water_um2_per_um3": {"400 to 700 nm": 11, "700 to 1350 nm": 6.0}, "mean_interband_ε2_from_800_to_2500_nm": 25}, "ground_state": {"method": "r²SCAN", "program": "dft", "energy_above_hull_meV_per_atom": 6, "magnetic_order": "none"}, "notes_on_the_results": {"notes": ["The free electrons' plasma energy is 3.02 eV (3.3 across c and 2.3 along c). The plasmon is given for light polarised across c, where the crystal conducts best. That polarisation's ε₁ first rises through zero at 0.87 eV, but with an ε₂ of 18 that is too damped to count as a plasmon. The lowest zero that is sharp, or has little loss, is the plasmon at 15.32 eV.", "Up to 8 eV, the mean ε₂ of the transitions between bands has a local peak of 17 at 3.1 eV. For light polarised across c, the ε₂ of the transitions between bands is already over 1 at 0.3 eV, the lowest energy that is looked at, so no onset is given. A clear window, in which it stays under 1 just above the plasmon, is looked for only where the plasmon lies under 5 eV.", "At 633 nm, depending on the polarisation, it reflects 44% across c and 37% along c, a contrast of 8 points by the unrounded values.", "The absorption of a small sphere of it in water has no strong, clear peak between 0.5 and 5 eV, but rises to 44 μm² per μm³ by 5 eV. The sphere's plasmon needs ε₁ near −3.5 and a small ε₂.", "From 0.96 eV to 1.69 eV, ε₁ is negative for one polarisation and positive for another, and that is the widest of several such stretches. But to count as hyperbolic it has to be larger in size than ε₂ in both, and no such range is 0.05 eV wide. Within that stretch it comes nearest at 1.32 eV, where ε is 11 + 14i across c and −9.7 + 25i along c."]}, "run_times": {"this_property": ["r²SCAN single point with independent-particle optics (10 atoms, 300 k-points, 75-point k-mesh for the optics, 180 bands, k·p interpolation between the k-points): 95 s on 4 vCPUs (AMD EPYC)."]}}